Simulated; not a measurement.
{"formula": "BaBi2O4", "space_group": "C2/m", "property": "point defect", "of": {"defect": "La on Ba's site"}, "method": {"name": "HSE06 supercell at one k-point, with the atoms held where r²SCAN+rVV10 left them after a search in PBEsol, and corrected for its size", "program": "VASP 6.6.1, with our DFT code for the band gap and the permittivities, and pydefect 0.10.1 for the correction", "known_error": "Twenty donors' levels were 0.13 eV from measured ones on average, but the eight deeper than 0.1 eV were 0.3 off and the worst 1.2."}, "notes": ["Charges from +1 to −1 were calculated, in a supercell of 56 atoms whose images lie 10.7 Å apart. There, at one mean-value k-point, away from Γ, VASP relaxed ten defect structures with PBEsol, and then, with r²SCAN+rVV10, the best at each charge that the defect held. A relaxation stops, often at its first step in the second functional, once it is predicted to gain under 4 meV more in the first or 8 meV in the second, and that gain is counted. One that runs out of steps may have up to 50 meV left. The size correction (after Kumagai and Oba) uses a static permittivity of 9 to 38 by axis.", "Only the nearest neighbours are listed, so longer bonds may be left out.", "A shallow level's depth isn't the hybrid's own, since the model takes its mass and permittivity from the study in r²SCAN. In such a compound of Bi, HSE06's gap may be too wide as well as too narrow, and the levels' depths err with it.", "The remaining notes are on the crystal's structure and ground state.", "Without spin–orbit coupling, a wide gap in r²SCAN+rVV10 of an oxide of Bi is typically within about 10% of the measured edge of absorption.", "With spin–orbit coupling a gap in r²SCAN+rVV10 is usually too narrow, so it needn't be nearer the real one than the gap without."], "caution": "Some of these results are doubtful; see the notes after them.", "structure": {"cell": {"a": 19.614, "b": 4.425, "c": 6.076, "beta": 91.65}, "sites": [["Ba", "4i", 0.232, 0, 0.2672], ["Bi", "4i", 0.0993, 0, 0.8142], ["Bi", "4i", 0.4296, 0, 0.736], ["O", "4i", 0.0843, 0, 0.165], ["O", "4i", 0.2022, 0, 0.8403], ["O", "4i", 0.3367, 0, 0.5785], ["O", "4i", 0.4033, 0, 0.0739]], "relaxed_in": "r²SCAN+rVV10", "starting_structure": "a calculated one, made by putting other elements into a structure from the Materials Project or the Crystallography Open Database and relaxing it with the learned potential PET-OMat"}, "values": {"host_band_gap_eV": 3.72, "stable_charges": [1, 0], "further_charges_may_be_stable": true, "transition_levels": [{"charges": "+1/0", "above_valence_band_eV": 3.69, "below_conduction_band_eV": 0.03, "kind": "shallow donor"}]}, "ground_state": {"method": "r²SCAN+rVV10", "program": "our DFT code", "energy_above_hull_meV_per_atom": 0, "magnetic_order": "none"}, "notes_on_the_results": {"notes": ["VASP then ran HSE06 on two of the defect's structures and on the perfect cell, with the atoms held. Those are the states that were stable in r²SCAN or might become so, with any other spin that lay lowest in PBEsol but that neither of the two could hold, and the hybrid hasn't tested any other charge. The valence-band top is the perfect cell's highest level, moved by r²SCAN's step from its k-point to the true top, and the gap of 3.7 eV is HSE06's by our DFT code. These values leave out spin–orbit coupling, which narrows the ground state's gap by 0.16 eV.", "As the Fermi level rises through the gap, the defect's charge goes from +1 to 0. (+1/0) is shallow: no deeper state of its electron was found, and a hydrogen-like model with a calculated band mass of 0.47 free-electron masses binds it by roughly 0.025 eV. No negative state was found to be stable in the gap.", "Counting from the valence-band top, the study from r²SCAN+rVV10's energies, in the same gap, has (+1/0) shallow, about 0.025 eV from the conduction-band bottom by a hydrogen-like model.", "At a charge of +1, it has 7 O at 2.39 to 3.13 Å, where Ba had 7 O at 2.64 to 2.95 Å.", "In HSE06 some of the charge is in a band at a charge of 0, so that state is left out.", "Where La has a partly filled d or f shell, its levels are less sure, since its structures and spins come from semilocal functionals, and a hybrid too can misplace such a shell. At a charge of −1 the extra electrons spread widely from each of the search's usual starting structures that settled in PBEsol, whose conduction band lies too low. So four distorted starting structures were relaxed again at a k-point where that band lies 0.36 eV higher. None gave a settled structure with those electrons localised in the gap. A DX centre isn't ruled out.", "These further numbers aren't settled. A state at a charge of 0 isn't counted, since some of the charge is in a band. If it is counted, then by HSE06's own states, at +1 and 0, (+1/0) lies 0.26 eV below the conduction-band bottom. The energy of so spread an electron depends on the cell. At its one k-point, the perfect crystal's lowest empty level lies 0.01 eV above the conduction-band bottom, and the electron gains up to 0.12 eV by exchange with itself.", "The remaining notes are on the crystal's structure and ground state.", "The crystal's relaxation moved far from the starting structure."]}, "run_times": {"this_property": ["Our DFT code, r²SCAN single point (14 atoms, 36 k-points): 8 s on 4 vCPUs (AMD EPYC 9R45).", "Our DFT code, r²SCAN single point (14 atoms, 144 k-points): 12 s on 16 vCPUs (AMD EPYC).", "Our DFT code, r²SCAN single point with band energies, 4 runs (14 atoms): from 13 s (100 k-points, bands at 4 k-points) to 29 s (36 k-points, bands at 90 k-points) on 4 vCPUs (Intel Xeon), summing to 86 s.", "Our DFT code, HSE06 single point with band energies (14 atoms, 25 k-points, bands at 6 k-points): 93 s on 16 vCPUs (AMD EPYC).", "Our DFT code, r²SCAN DFPT Γ-point phonons, permittivity and Born charges with their ground state (14 atoms, 36 k-points, further k-points of its own for the field's response): 1.7 min on 4 vCPUs (Intel Xeon 6975P-C).", "pydefect, finite-size charge corrections, 10 runs: 2 to 4 s each on 4 vCPUs (AMD EPYC), summing to 26 s.", "Its runs, timed or not, include those on the perfect crystal, and the semilocal search for the defect's structures."]}}